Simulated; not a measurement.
{"step": "CHCOH* → CCOH* + H*", "face": "Ir(211)", "about": "Part of a network of reactions for the thermal atomic layer deposition of Ir on itself. The slab was cut from the crystal at rev-vdW-DF2's lattice (a = 3.859 Å), and is 8.5 Å thick, with its lowest 50% of atoms held. It has (111) terraces three atoms wide, between (100) steps. In rev-vdW-DF2's tests of this slab with Cl, CO and an adatom, a finer k-mesh than the energies' moved an energy of adsorption by up to 0.008 eV (0.4%), a wider cell (where the site was the same) by 0.009 eV (0.5%), and more held layers by 0.02 eV (1.2%), where the percentages are of those energies' mean size.", "method": "Plane-wave PAW DFT in our DFT code. rev-vdW-DF2 made the structures and vibrations, from starts that learned potentials proposed, and r²SCAN+rVV10, optB88-vdW and RPBE are single points on those structures. optB88-vdW is close kin to rev-vdW-DF2, so their agreement shows little, and RPBE has no dispersion, so it binds large fragments too weakly. A star marks what is adsorbed. Each fragment is alone in its cell on a clean face, where a film that grows is crowded and rough. Energies are electronic, with no zero-point energy unless they say so. The slab is Ir72, with its lowest 36 atoms held, in a cell of 1.09 nm² by 25 Å, with a dipole correction. Its k-mesh is 2×2 shifted for structures and 3×3 shifted for energies, which are extrapolated from a Gaussian smearing of 0.2 eV. Each energy had a search for lower electronic states. rev-vdW-DF2's also tested for a magnet, and the other methods have spin only where it found one. Wavenumbers are with the slab held still, so by the reduced mass the stretch of a bond to one of its atoms is too low, by up to about half where that atom is much the lighter. Reactants and products are each at their lowest found, and apart, from runs that aren't among those timed here. Free molecules and solids were relaxed in rev-vdW-DF2 too, in cells and meshes of their own, and each method has one cutoff for them and the slab. Atoms count as bonded within 1.22 times the sum of their covalent radii plus 0.1 Å, and hollows of different stacking aren't told apart.", "search": "The learned potential PET-MAD began 18 scans and 40 guesses with the bonds half made, and refined the lowest, which it also tried at 24 other places. Another learned potential climbed from 32 copies of the lowest tops. DFT tried 1 of the lowest paths, and a lower one may exist. Moves between sites and conformers are taken to be faster than the step. One calculator jumped between all these structures, which is the likely cause of any warning on its trajectory's energy.", "known_errors": ["Against 15 barriers of small molecules on Ru, Rh, Ir and NiAl, derived from measurements (three are those of functionals that match molecular beams, one of them RPBE), the mean absolute error was 0.41 eV (46% of the mean size) in rev-vdW-DF2, 0.50 (55%) in r²SCAN+rVV10, 0.35 (39%) in optB88-vdW and 0.16 (18%) in RPBE. On average rev-vdW-DF2 put the 7 from the gas 0.56 eV (77%) too low, the 5 splittings on the surface 0.29 eV (31%) too low and the 3 recombinations 0.28 eV (22%) too high. In rev-vdW-DF2, 29 differences between them of over 0.2 eV (0.87 on average) were 58% off, and 86% had the right sign. So rev-vdW-DF2 missed our pass mark (0.2 eV and 25%, with differences under 50% off and 85% right in sign). RPBE met it. Trends between faces are barely tested. No measured case had a halogen, a precursor or a large ligand, or was on Mo or a silicide.", "A random 162 steps were searched again on PET-MAD alone, about three times as hard and from another seed. In rev-vdW-DF2 its top was over 0.1 eV lower (about 14% of a typical barrier) in 24, and that much higher in 11. Only 10 of the lower ones were converged saddles that lead to the products, and those were at most 0.5 eV lower.", "As a test of the program alone, VASP made r²SCAN+rVV10 single points on the same structures for 1099 steps of smaller fragments without spin. Its barriers differed from our DFT code's by a mean 0.004 eV (0.6% of their mean size), and by at most 0.03."], "outcome": "The top is a saddle that was converged on DFT's forces, with a negative curvature along its mode. DFT relaxations from its two sides gave the structures before and after it. Those could stop at 0.05 eV/Å, so either may be a shelf and no true minimum.", "top_above_the_reactants_eV": {"rev-vdW-DF2": 0.63, "r²SCAN+rVV10": 0.66, "optB88-vdW": 0.7, "RPBE": 0.57, "range": "0.13 eV, 20% of their mean size (0.07 eV without RPBE)"}, "top_above_the_free_molecule_eV": {"rev-vdW-DF2": -3.46, "r²SCAN+rVV10": -3.89, "optB88-vdW": -3.19, "RPBE": -2.49, "range": "1.40 eV, 43% of their mean size (0.70 eV without RPBE)", "signs": "agree"}, "reaction_energy_eV": {"rev-vdW-DF2": -0.2, "r²SCAN+rVV10": -0.22, "optB88-vdW": -0.13, "RPBE": -0.27, "range": "0.14 eV, 68% of their mean size (0.09 eV without RPBE)", "signs": "agree"}, "rates": {"about": "By transition-state theory, at kT/h over the highest in free energy of the top and the two sides, with no tunnelling, diffusion or count of equivalent paths. Where two fragments meet, a constant is per site, and is to be multiplied by both coverages. The adsorbate's atoms vibrate harmonically on a rigid slab, with imaginary modes and those under 50 cm⁻¹ raised to that, which understates the entropy of what is loosely bound.", "°C": [200, 300, 400], "forward": {"rev-vdW-DF2_zero_point_change_to_the_top_eV": -0.15, "rev-vdW-DF2_prefactor_over_the_top_at_300_°C_per_s": "1.3e+13", "log10_rate_constant_per_s": {"rev-vdW-DF2": [8.0, 8.9, 9.6], "r²SCAN+rVV10": [7.6, 8.6, 9.4], "optB88-vdW": [7.2, 8.3, 9.1], "RPBE": [8.5, 9.4, 10.0], "range": [1.3, 1.1, 0.9], "range_without_RPBE": [0.8, 0.6, 0.5]}}, "backward": {"rev-vdW-DF2_zero_point_change_to_the_top_eV": -0.02, "rev-vdW-DF2_prefactor_over_the_top_at_300_°C_per_s": "8.8e+12", "log10_rate_constant_per_s": {"rev-vdW-DF2": [4.3, 5.8, 6.9], "r²SCAN+rVV10": [3.7, 5.3, 6.5], "optB88-vdW": [4.3, 5.8, 6.9], "RPBE": [4.1, 5.7, 6.8], "range": [0.6, 0.5, 0.4], "range_without_RPBE": [0.6, 0.5, 0.4]}}, "from_the_gas": {"about": "Of an ideal gas that is trapped at every collision, and then either leaves or takes this step, on 15 sites a nm².", "collisions_per_site_and_s_at_10_Pa": [12000.0, 11000.0, 10000.0], "log10_chance_per_collision": {"rev-vdW-DF2": [0.0, 0.0, 0.0], "r²SCAN+rVV10": [0.0, 0.0, 0.0], "optB88-vdW": [0.0, 0.0, 0.0], "RPBE": [0.0, 0.0, 0.0], "range": [0.0, 0.0, 0.0], "range_without_RPBE": [0.0, 0.0, 0.0]}}}, "in_rev-vdW-DF2": {"apart": {"CHCOH*": "C to 2 Ir (×2)", "CCOH*": "C to 3 Ir; C to 2 Ir", "H*": "H to 2 Ir"}, "along_the_path": {"before": {"eV_against_the_top_on_the_structures_mesh": -0.27, "parting_C1–H2_Å": 1.13, "bonded": "C to 3 Ir; C to 2 Ir"}, "top": {"eV_against_the_top_on_the_structures_mesh": 0.0, "parting_C1–H2_Å": 1.51, "bonded": "C to 3 Ir; H to 1 Ir; C to 2 Ir"}, "after": {"eV_against_the_top_on_the_structures_mesh": -0.46, "parting_C1–H2_Å": 2.44, "bonded": "C to 3 Ir; H to 1 Ir; C to 2 Ir"}}, "at_the_top": {"bonds_to_the_slab_Å": {"C1–Ir(s)": [2.04, 2.04, 2.12], "H2–Ir(s)": [1.69], "C3–Ir(s)": [2.14, 2.14]}, "own_bonds_Å": {"C1–C3": 1.47, "C3–O4": 1.36, "O4–H5": 0.98}, "bader_charge_e": -0.4, "bader_charges_e": {"C1": -0.33, "H2": 0.03, "C3": 0.39, "O4": -1.05, "H5": 0.57}, "work_function_eV": {"clean": 5.53, "with_it": 5.14}, "d_band_centre_of_the_bonded_atoms_when_clean_eV": -2.1, "largest_move_of_a_slab_atom_Å": 0.2, "wavenumbers_cm-1": "791i 136 199 339 349 420 427 483 540 724 978 1164 1293 1841 3619", "structure_Å": "C1 0.00 0.00 0.11; H2 0.79 0.97 0.97; C3 -0.74 -0.90 1.00; O4 -0.58 -0.71 2.34; H5 -1.12 -1.38 2.82; Ir(s) -1.22 0.74 -1.35; Ir(s) 0.96 -1.05 -1.35; Ir(s) 1.28 1.57 -0.52; Ir(s) -2.63 -1.10 0.04; Ir(s) -0.55 -2.80 0.04"}}, "notes": ["No barrier was sought between the gas and its adsorbed state."], "run_times": ["a search for a fragment's poses with the learned potential PET-MAD (77 atoms): 370 s on 16 vCPUs (AMD EPYC).", "a search for a step's saddles with the learned potential PET-MAD (77 atoms): 513 s on 16 vCPUs (AMD EPYC).", "rev-vdW-DF2 search for a saddle and its ends in our DFT code, with the learned potential PET-MAD choosing the steps (77 atoms): 357 s on 16 vCPUs (AMD EPYC).", "rev-vdW-DF2 relaxation of a slab in our DFT code (72 atoms): 37 s on 16 vCPUs (AMD EPYC).", "rev-vdW-DF2 single point on a slab in our DFT code, with a search for lower electronic states, 3 runs (72 to 77 atoms): 23 to 401 s each on 16 vCPUs (AMD EPYC).", "r²SCAN+rVV10 single point on a slab in our DFT code, with a search for lower electronic states, 2 runs (72 to 77 atoms): 120 to 199 s each on 16 vCPUs (AMD EPYC).", "optB88-vdW single point on a slab in our DFT code, with a search for lower electronic states, 2 runs (72 to 77 atoms): 48 to 84 s each on 16 vCPUs (AMD EPYC, Intel Xeon).", "RPBE single point on a slab in our DFT code, with a search for lower electronic states, 2 runs (72 to 77 atoms): 37 to 61 s each on 16 vCPUs (AMD EPYC, Intel Xeon).", "searches for saddles and their ends with a learned potential, and not DFT (77 atoms): 15 s on one shared H100.", "rev-vdW-DF2 force constants of an adsorbate by finite differences in our DFT code (77 atoms): 2,551 s on 16 vCPUs (Intel Xeon)."]}